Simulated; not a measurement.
{"formula": "C10H10O5Pb", "space_group": "P-1", "property": "relaxed structure and formation energy", "method": {"name": "r²SCAN+rVV10", "program": "our DFT code", "known_error": "On molecular and organic crystals with hydrogen in our tests, none with a Hubbard U, it put 14 formation energies 0.1 eV per atom below their measured enthalpies, and made volumes 5% too small, on average. Its competing phases and elements may have used one too. Put on one zero, their energies agreed within 0.13 meV per atom in nine of ten, but about one magnetic run in fifty ended in another state."}, "notes": ["The values with spin–orbit coupling rest on a further run, with no atom moved. All the others leave it out. In our tests on six compounds, our DFT code and VASP differed by 0.01 eV per atom on average in the coupling's effect on the formation energy.", "The hull is built from a list of measured and predicted phases of these elements, in the same method. Most of those were relaxed by a learned potential and then loosely by DFT, which in a few left the potential's cell as it was.", "Without spin–orbit coupling, which lowers free atoms of Tl, Pb, Bi and Po, the cohesive energy is too high.", "The formation energy leaves out zero-point energy, which matters with so much hydrogen.", "An organic compound can lie far above the hull and still keep, since its bonds change only over high barriers.", "The groups are judged by their atoms' distances, and leave out bonds to metals.", "A label such as H1 counts that element's sites, in the structure's order.", "The formation energy is relative to fcc Pb, H₂ molecules, graphite and O₂ molecules.", "Our list of phases has no other structure of this formula, so none was compared.", "The gap in r²SCAN+rVV10 is typically 20 to 30% too narrow, by our tests."], "caution": "Some of these results are doubtful; see the notes after them.", "values": {"formation_energy_eV_per_atom": -0.503, "energy_above_hull_meV_per_atom": 117, "cohesive_energy_eV_per_atom": 5.03, "band_gap_eV": 3.78, "gap_is_direct": false, "least_direct_gap_eV": 3.92, "density_g_per_cm3": 2.78, "volume_Å3_per_atom": 9.58, "magnetic_order": "none", "formation_energy_with_spin_orbit_eV_per_atom": -0.489, "band_gap_with_spin_orbit_eV": 3.77, "least_direct_gap_with_spin_orbit_eV": 3.91, "covalent_groups_of_non_metals_per_formula_unit": {"C10H8O4": 1, "H2O": 1}, "dimensions_of_bonding": 2, "is_polar": false, "nearest_neighbours_Å": {"H–O": 0.98, "H–C": 1.08, "C–O": 1.26, "C–C": 1.39, "Pb–O": 2.53}, "neighbours": {"Pb": "7 O at 2.53 to 2.67 Å", "H1, H2, H3, H4, H5, H7, H8 and H9": "1 C at 1.08 to 1.09 Å", "H6": "1 O at 0.99 Å, facing 1 O at 1.71 Å (O–H···O 164°)", "H10": "1 O at 0.98 Å, facing 1 O at 1.82 Å (O–H···O 172°)", "C1 and C2": "3 C at 1.40 to 1.50 Å", "C3, C5, C9 and C10": "1 H at 1.08 to 1.09 Å and 2 C at 1.39 to 1.40 Å (C–C–C 119 to 122°)", "C4 and C7": "2 H at 1.09 Å (105° apart) and 2 C at 1.49 to 1.52 Å (C–C–C 115 to 117°)", "C6 and C8": "2 O at 1.26 to 1.27 Å (121 to 124° apart) and 1 C at 1.52 Å", "O1 and O5": "1 C at 1.26 Å and 2 Pb at 2.54 to 2.67 Å", "O2 and O3": "1 C at 1.26 to 1.27 Å and 1 Pb at 2.60 to 2.64 Å (C–O–Pb 114 to 135°)", "O4": "2 H at 0.98 and 0.99 Å (104° apart) and 1 Pb at 2.53 Å"}, "shortest_distances_of_other_pairs_Å": {"Pb–C": 2.92}, "lowest_mixture_of_other_formulas": [{"formula": "C", "share_of_atoms": 0.314}, {"formula": "H2O", "space_group": "R-3", "share_of_atoms": 0.269, "formation_energy_eV_per_atom": -1.067, "structure_is_from": "the Materials Project"}, {"formula": "CH4", "space_group": "I-43m", "share_of_atoms": 0.224, "formation_energy_eV_per_atom": -0.258, "structure_is_from": "the Materials Project"}, {"formula": "Pb3(CO3)2(OH)2", "space_group": "C2", "share_of_atoms": 0.192, "formation_energy_eV_per_atom": -1.428, "structure_is_from": "our own calculations"}], "energy_above_that_mixture_meV_per_atom": 117}, "structure": {"cell": {"a": 7.162, "b": 7.902, "c": 9.472, "alpha": 83.57, "beta": 76.52, "gamma": 73.03}, "sites": [["Pb", "2i", 0.2386, 0.1236, 0.4024], ["H", "2i", 0.1034, 0.0383, 0.0331], ["H", "2i", 0.0878, 0.3179, 0.7203], ["H", "2i", 0.2328, 0.575, 0.1605], ["H", "2i", 0.2719, 0.7993, 0.8801], ["H", "2i", 0.2755, 0.3915, 0.7597], ["H", "2i", 0.273, 0.7374, 0.3935], ["H", "2i", 0.3332, 0.6577, 0.7384], ["H", "2i", 0.4233, 0.1042, -0.0803], ["H", "2i", 0.4922, 0.3694, -0.0131], ["H", "2i", 0.4823, 0.7444, 0.4078], ["C", "2i", -0.0172, 0.5709, 0.8134], ["C", "2i", 0.0199, 0.7245, 0.8488], ["C", "2i", 0.1307, 0.1582, 0.0584], ["C", "2i", 0.138, 0.4365, 0.7184], ["C", "2i", 0.2044, 0.4581, 0.1294], ["C", "2i", 0.1979, 0.4923, 0.5591], ["C", "2i", 0.2152, 0.7682, 0.7912], ["C", "2i", 0.2087, 0.9247, 0.6814], ["C", "2i", 0.3129, 0.1917, -0.0022], ["C", "2i", 0.3504, 0.3423, 0.0345], ["O", "2i", 0.0522, -0.0005, 0.6338], ["O", "2i", 0.1075, 0.6408, 0.5101], ["O", "2i", 0.3407, 0.3817, 0.4835], ["O", "2i", 0.3773, 0.7984, 0.3525], ["O", "2i", 0.3645, 0.9753, 0.6367]], "relaxed_in": "r²SCAN+rVV10", "before_relaxation": {"source": "a measured one from the Crystallography Open Database", "space_group": "P-1", "cell": {"a": 7.263, "b": 7.393, "c": 10.49, "alpha": 81.6, "beta": 83.48, "gamma": 77.49}, "sites": [["Pb", "2i", 0.2271, 0.1359, 0.4154], ["H", "2i", 0.0904, 0.0356, 0.0963], ["H", "2i", 0.112, 0.3038, 0.758], ["H", "2i", 0.1913, 0.6022, 0.1697], ["H", "2i", 0.2404, 0.8573, 0.8632], ["H", "2i", 0.2695, 0.404, 0.7865], ["H", "2i", 0.2758, 0.7481, 0.4053], ["H", "2i", 0.3132, 0.683, 0.7897], ["H", "2i", 0.3758, 0.1113, 0.0158], ["H", "2i", 0.4274, 0.389, 0.0517], ["H", "2i", 0.4458, 0.7464, 0.3826], ["C", "2i", 0.0082, 0.5594, 0.8089], ["C", "2i", 0.0329, 0.7306, 0.836], ["C", "2i", 0.11, 0.153, 0.106], ["C", "2i", 0.152, 0.422, 0.7457], ["C", "2i", 0.167, 0.49, 0.1523], ["C", "2i", 0.1915, 0.4855, 0.5927], ["C", "2i", 0.214, 0.793, 0.7952], ["C", "2i", 0.2272, 0.9216, 0.6675], ["C", "2i", 0.284, 0.194, 0.06], ["C", "2i", 0.312, 0.356, 0.0816], ["O", "2i", 0.0744, 0.0117, 0.621], ["O", "2i", 0.1033, 0.6363, 0.5423], ["O", "2i", 0.3124, 0.368, 0.5357], ["O", "2i", 0.3468, 0.7936, 0.3494], ["O", "2i", 0.3844, 0.9301, 0.6137]]}}, "measured": ["The calculation began from the structure of COD 1562106 (Wu et al., Journal of Solid State Chemistry, 2015, doi:10.1016/j.jssc.2014.07.018)."], "notes_on_the_results": {"notes": ["DFT reaches this structure both by itself and after a learned potential has taken the relaxation's first steps. No distortion of lower symmetry was looked for, except any that an order of spins or orbitals brings, so the crystal may be unstable against one.", "The crystal's relaxation moved far from the starting structure.", "Its volume ends 8% smaller and its cell's c ends 10% shorter than in the measured structure from which it began. The calculation leaves out thermal and zero-point expansion.", "Through its 7 O, Pb shares edges with 2 Pb. That count leaves out C.", "The strongest bonds, judged by their lengths, form layers, and the shortest contact between those is H–H at 2.00 Å. Between atoms other than H it is C–C at 3.36 Å.", "No moments survive from a start with parallel spins.", "The band gap is indirect, from Γ to the zone-boundary point k = (0, 0.5, 0.5). The least direct gap lies at the zone-boundary point k = (0, 0.5, 0.5). Here k is in the reciprocal axes of the conventional cell."]}, "run_times": {"relaxation_and_ground_state": ["The learned potential PET-MAD, first guess at the structure, which DFT may not use (52 atoms): 28 s on 4 vCPUs (Intel Xeon).", "Our DFT code, r²SCAN+rVV10 single point, 3 runs (52 atoms, 18 k-points): from 11 s to 16 s (spin-polarised) on 16 vCPUs (AMD EPYC), summing to 39 s.", "Our DFT code, r²SCAN+rVV10 relaxation, 5 runs (52 atoms): from 11 s (24 k-points, 2 steps) to 35 s (18 k-points, 16 steps) on 16 vCPUs (AMD EPYC), summing to 1.9 min.", "Our DFT code, r²SCAN+rVV10 single point with band energies, 2 runs (52 atoms, 24 k-points): 13 s (bands at 44 k-points) and 25 s (bands at 107 k-points) on 16 vCPUs (AMD EPYC).", "Our DFT code, r²SCAN+rVV10+SOC single point with band energies (52 atoms, 18 k-points, bands at 13 k-points): 26 s on 16 vCPUs (AMD EPYC).", "Together these used 60 vCPU-minutes."]}}